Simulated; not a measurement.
{"material": "amorphous Ga₅₀Sn₂₃Zn₁₈Zr₉ oxide", "nominal_atomic_percent": {"Ga": 19.46, "O": 61.09, "Sn": 8.95, "Zn": 7.0, "Zr": 3.5}, "how_its_cells_were_made": "The learned potential PET-MAD-S 1.6 cooled 6 melts of about 101 atoms (starting temperature 3500 to 4000 K) at 77 to 89 K/ps, with its pressure corrected to DFT's, to 45% of their starting temperature, and then to 300 K in a few ps. VASP, in r²SCAN+rVV10 without spin, then relaxed each glass's atoms and volume at 0 K. Springs kept the hot anions from pairing. So fast a quench leaves more disorder than a real glass has, and the composition may really crystallise or unmix.", "cell": "Number 3 of 6. One cell's values scatter about the glass's.", "atoms_in_the_cell": {"Ga": 20, "O": 63, "Sn": 9, "Zn": 7, "Zr": 4}, "structure": {"method": "A learned potential's quench, last relaxed in r²SCAN+rVV10 by our DFT code.", "cubic_cell_side_angstrom": 10.852, "positions_angstrom": {"Ga": [[5.47, 10.71, 9.37], [9.89, 3.86, 8.47], [8.07, 1.02, 0.49], [9.01, 10.64, 5.99], [1.5, 7.51, 10.81], [7.68, 1.61, 8.22], [0.37, 8.52, 4.84], [5.71, 7.0, 4.79], [2.74, 6.69, 3.32], [8.55, 7.62, 6.39], [3.17, 8.67, 8.56], [7.02, 10.12, 2.93], [6.83, 4.4, 2.9], [10.16, 6.22, 3.61], [1.47, 3.31, 7.05], [0.46, 8.79, 7.67], [8.8, 6.43, 9.19], [5.86, 7.31, 9.4], [4.96, 0.97, 1.37], [0.03, 0.94, 8.19]], "O": [[6.58, 9.03, 8.97], [0.83, 4.89, 7.87], [8.56, 3.72, 3.11], [0.46, 1.97, 3.95], [2.9, 8.84, 10.46], [0.95, 7.53, 6.31], [5.36, 4.36, 6.48], [3.63, 0.43, 2.61], [4.9, 10.33, 0.24], [5.08, 8.6, 5.42], [9.12, 10.37, 0.34], [9.14, 5.51, 7.37], [1.31, 5.69, 10.47], [5.1, 2.51, 0.49], [7.02, 6.58, 6.05], [7.05, 0.85, 9.76], [7.24, 4.95, 1.14], [6.96, 6.0, 8.78], [8.48, 1.04, 4.75], [9.55, 7.47, 4.84], [6.02, 0.09, 4.3], [5.65, 7.39, 0.43], [4.56, 9.93, 7.85], [3.13, 8.55, 3.06], [8.29, 7.52, 10.63], [2.87, 6.75, 1.39], [9.35, 6.26, 2.01], [2.29, 2.85, 0.2], [4.19, 1.27, 8.8], [7.73, 3.39, 5.68], [9.2, 2.42, 0.67], [10.52, 4.77, 4.67], [4.07, 6.13, 4.59], [5.54, 9.07, 2.61], [2.81, 4.62, 2.97], [8.14, 8.74, 2.53], [1.58, 1.49, 7.3], [0.96, 0.65, 1.33], [7.95, 3.38, 8.4], [10.63, 9.83, 6.13], [5.61, 3.34, 3.77], [6.55, 6.28, 3.27], [9.13, 0.67, 7.62], [6.83, 0.77, 1.86], [9.35, 7.99, 8.12], [0.24, 9.75, 3.44], [0.98, 7.02, 3.64], [3.84, 4.91, 10.36], [10.77, 2.41, 9.3], [2.17, 9.73, 7.48], [0.1, 10.14, 9.0], [2.17, 3.83, 5.45], [1.56, 7.52, 8.81], [7.81, 9.27, 6.0], [9.55, 4.95, 10.03], [4.3, 1.86, 5.73], [3.09, 3.8, 8.12], [10.37, 3.01, 6.69], [4.17, 7.07, 8.55], [6.51, 0.91, 7.01], [2.64, 10.67, 4.97], [0.39, 4.08, 1.71], [0.22, 8.47, 0.67]], "Sn": [[4.27, 9.87, 4.07], [3.88, 2.93, 9.84], [7.44, 7.03, 1.52], [9.25, 4.36, 1.14], [2.55, 5.64, 8.82], [2.35, 4.7, 1.01], [3.28, 0.52, 6.96], [1.53, 0.42, 3.22], [7.19, 4.8, 7.1]], "Zn": [[0.08, 5.83, 6.34], [6.17, 9.47, 6.89], [8.52, 9.26, 9.68], [1.16, 3.79, 3.66], [0.39, 10.28, 0.0], [0.39, 2.28, 0.4], [9.91, 9.17, 1.96]], "Zr": [[9.54, 2.85, 4.81], [4.15, 8.54, 1.17], [4.08, 4.08, 5.02], [6.34, 1.84, 5.27]]}}, "density": {"method": "The volume that VASP's r²SCAN+rVV10 gave after the learned potential's quench.", "known_error": "It was 4% from the measured density (root mean square) in 45 oxide glasses and dense films.", "g_per_cm3": 5.58}, "thermal_conductivity": {"method": "Calculated by the harmonic theory of Allen and Feldman, in r²SCAN+rVV10 without spin, by our plane-wave PAW DFT code. That relaxed the cell's atoms again at its volume, to 0.003 eV/Å, and found its force constants by perturbation theory, at 500 eV and Γ. They were interpolated to 4×4×4 wavevectors, with the long-ranged forces of the Born charges. A mode's diffusivity sums its couplings to the others by the heat flux, and we gave that sum's delta function a Gaussian's standard deviation of 1 meV, which is four spacings of the lower half of the modes. The modes have Bose–Einstein statistics, and the structure is frozen at every temperature. Anharmonicity, the long free paths of sound waves, any electrons' heat and a film's interfaces are left out.", "known_error": "It usually reads low, and it failed its check on films. For about 55 bulk oxide glasses at room temperature, it gave a median 0.8 of the measured value, and 0.65 to 1.1 for eight in ten. About a quarter of those were measured as diffusivities, which we multiplied by our own heat capacities. For 19 oxide and nitride films the median was 0.8 too, but that range was 0.5 to 1.6, and it predicted the changes between one laboratory's films no better than assuming none. In–Zn and In–Ga–Zn oxides read 0.45 to 0.75, and no oxide of Hf or Zr could be checked. Other temperatures are nearly unchecked, and the cold values can be much lower still, as Si₃N₄'s was at 100 K.", "at_300_k_w_per_m_k": 0.849, "along_x_y_and_z_at_300_k_w_per_m_k": [0.848, 0.873, 0.825], "by_temperature_w_per_m_k": {"100 K": 0.452, "150 K": 0.609, "200 K": 0.718, "250 K": 0.795, "300 K": 0.849, "400 K": 0.916, "500 K": 0.953, "600 K": 0.975}}, "dielectric_response": {"method": "Perturbation theory in r²SCAN+rVV10 by our DFT code, on a shifted 2×2×2 mesh, with the ions' part from the harmonic modes at Γ. One soft mode can dominate that part in a cell.", "known_error": "These weren't themselves checked against measurements. In 356 oxide cells both constants were a median 2% above those of a method in VASP, whose static constant erred by about 25% against measured oxides. That one was 1.6 to 1.8 times too high for five of nine films with much La or Zr, and only 0.4 to 0.6 of the four highest measured constants, those of Nb₂O₅, SrTa₂O₆, LaLuO₃ and a bismuth borate.", "electronic_dielectric_constant": 3.91, "static_dielectric_constant": 13.4, "mean_born_charges_e": {"Ga": 2.99, "O": -2.08, "Sn": 4.0, "Zn": 2.18, "Zr": 4.95}}, "run_times": ["r²SCAN+rVV10 relaxation, perturbation theory with a field and Allen–Feldman sums in our DFT code (103 atoms): 701 s on 16 vCPUs (AMD EPYC)."]}